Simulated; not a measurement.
{"formula": "NiSi2", "space_group": "Fm-3m", "property": "dilute substitutional solute", "of": {"solute": "Sb"}, "method": {"name": "r²SCAN supercell, relaxed in a fixed cell and corrected for its strain", "program": "dft", "known_error": "In pure non-magnetic metals, plain r²SCAN missed 22 measured heats of solution by 0.13 eV on average and up to 0.5, 32 changes of volume by 0.6 Å³ and up to 3.8, with transition metals' the worst, and 18 bindings with a vacancy by 0.07 eV and up to 0.2, and all three heats at saturation were 0.3 to 0.7 eV too high; no compound was checked."}, "notes": ["One atom of Sb took the place of one of Si or Ni in a supercell of 48 atoms that repeats every 9.3 Å, and the atoms were relaxed in the fixed cell. Each of two unlike sites was calculated.", "No site between the atoms was calculated. Each relaxation kept its starting symmetry, so a lower form with less would have been missed. Zero-point motion and the entropy of vibrations are left out."], "caution": "Some of these results are doubtful; see the notes after them.", "values": {"replaces": "Si", "heat_of_solution_from_its_element_eV": 1.98, "chemical_potential_of_the_replaced_atom_for_that_heat_from_its_element_eV": -0.1, "heat_of_solution_at_saturation_eV": 1.98, "change_of_volume_Å3_per_solute_atom": 14.4, "strongest_binding_with_a_neighbouring_vacancy_that_is_not_rare_at_that_chemical_potential_eV": 0.68, "that_vacancy_is_of": "Si"}, "structure": {"cell": {"a": 5.384}, "sites": [["Ni", "4a", 0, 0, 0], ["Si", "8c", 0.25, 0.25, 0.25]], "relaxed_in": "r²SCAN", "starting_structure": "a measured one from the Crystallography Open Database"}, "ground_state": {"method": "r²SCAN", "program": "dft", "energy_above_hull_meV_per_atom": 0, "magnetic_order": "none"}, "notes_on_the_results": {"notes": ["Its heat of solution on Si is 1.98 eV, counted from rhombohedral Sb (space group R-3m). That is for the growth of the host that favours the solute most, with a chemical potential, counted from the element at 0 K, of −0.10 eV for Si, in equilibrium with solid NiSi from the Materials Project. It would be 4.71 eV on Ni, in the growth that favours each. So those differences aren't site preferences. In a growth in which the host is poorest in Si, the Sb prefers the site of Si to that of Ni by 2.94 eV. In a growth in which the host is poorest in Ni, the Sb prefers the site of Si to that of Ni by 2.63 eV. None of the compounds of Sb that were calculated would form first in that growth, so the heat at saturation is the same. The higher that is, the less dissolves.", "Relaxing moves the nearest atoms: 4 Ni by 0.12 Å outwards on average; 6 Si by 0.09 Å outwards on average. By the cell's stress and the host's bulk modulus, each atom of Sb would swell the crystal by 14.4 Å³, or 111% of a mean atom's volume. For the fixed cell's strain, 0.11 eV has been taken off its energy there. For so large a misfit, larger cells changed the heats by up to 0.2 eV in our tests. No moment was put on the solute.", "Its binding energy with a vacancy of Si at 2.69 Å is 0.68 eV, so they attract. There the Sb, which is on Si, moves 0.25 Å towards the empty site. With other neighbours it is 0.62 eV for Ni at 2.33 Å. Each is counted from the solute and the vacancy in cells of their own, with every cell corrected for its strain. A lone vacancy takes 0.14 eV on Si and 1.73 eV on Ni, in the growth for which the heat of solution is given. A kind that takes over 0.3 eV more than the cheapest is rare, and its binding doesn't count."]}, "run_times": {"this_property": ["Choice of a supercell: 4 s on 16 vCPUs (AMD EPYC).", "r²SCAN single point, 3 runs (3 atoms, 5,488 k-points): 6 to 7 s each on 4 vCPUs, summing to 19 s.", "r²SCAN single point, 12 runs: from 15 s (47 atoms, 3×3×3 k-mesh, spin-polarised) to 2.2 min (47 atoms, 7×7×7 k-mesh) on 16 vCPUs (AMD EPYC), summing to 8.8 min.", "r²SCAN relaxation in a fixed cell, 12 runs (3×3×3 k-mesh): from 10 s to 61 s (both of those: 47 atoms, 5 steps) on 16 vCPUs, summing to 4.6 min.", "Together these used 3.6 vCPU-hours.", "Its runs, timed or not, include those on the perfect crystal, but not any shared ones behind its elements' energies and its competing phases."]}}